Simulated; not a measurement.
{"formula": "C8H8N8O7", "space_group": "P-1", "property": "orbital make-up of the electronic states", "method": {"name": "r²SCAN+rVV10, with Löwdin's projections of the states", "program": "our DFT code", "known_error": "In our tests on 61 crystals, our DFT code and VASP agreed within 0.05 eV on a centre and 1 point on a share nine times in ten, but another choice of orbitals often changes a share by 10 to 60% of itself, and typically moves a centre by 0.1 eV, or by 0.3 for an early metal's d and 0.7 for a metal's p."}, "notes": ["Our DFT code projects the states on free atoms' orbitals, made orthogonal by Löwdin's method, and our own script averages over energy, so counts and shares are approximate.", "A shell's centre is the mean energy of the middle 80% of its filled states, over all its element's atoms, and its marks are the means around their 10% and 90% points. Its count includes its share of the bonds, so a formally empty shell has one too.", "What a shell has below the lowest energy that is counted, as in the 2s bands of N, O and F, is left out, so its count can be short.", "Energies are from the valence-band top, and states are counted down to −12 eV. A shell may have gaps between its marks, so its centre is a mean and needn't be a level. Weight in a distant band can pull a mark far out, and the centre too.", "The shares of the highest filled and the lowest empty state are means over any states that are degenerate with them. Those within 0.3 eV can differ, since a flatter band nearby can outweigh that state.", "The rest of the states lies in shells that aren't named, such as most elements' outer s, or in no orbital, as between the atoms.", "The remaining notes are on the crystal's structure and ground state.", "In a crystal of molecules, the gap in r²SCAN+rVV10 was typically 35 to 45% narrower than by G₀W₀ in our tests."], "values": {"filled_shells": {"C 2p": {"electrons_per_atom": 2.5, "centre_eV": -5.22, "lower_mark_eV": -9.2, "upper_mark_eV": -1.1}, "H 1s": {"electrons_per_atom": 0.6, "centre_eV": -6.37, "lower_mark_eV": -9.9, "upper_mark_eV": -3.6}, "O 2p": {"electrons_per_atom": 4.4, "centre_eV": -3.35, "lower_mark_eV": -8.1, "upper_mark_eV": -0.8}, "N 2p": {"electrons_per_atom": 2.7, "centre_eV": -5.97, "lower_mark_eV": -9.5, "upper_mark_eV": -1.4}}, "shares_within_0.3_eV_of_the_valence_band_top_percent": {"O 2p": 57, "C 2p": 37, "N 2p": 3, "H 1s": 1, "the rest": 2}, "shares_within_0.3_eV_of_the_conduction_band_bottom_percent": {"O 2p": 40, "C 2p": 32, "N 2p": 24, "the rest": 3}, "shares_of_the_highest_filled_state_percent": {"C 2p": 52, "O 2p": 43, "N 2p": 3, "the rest": 2}, "shares_of_the_lowest_empty_state_percent": {"O 2p": 40, "C 2p": 33, "N 2p": 24, "the rest": 3}}, "structure": {"cell": {"a": 5.723, "b": 9.813, "c": 11.467, "alpha": 105.31, "beta": 101.77, "gamma": 96.02}, "sites": [["C", "2i", 0.0487, 0.3629, 0.3597], ["C", "2i", 0.0721, 0.383, 0.2476], ["C", "2i", 0.1005, 0.2245, 0.8059], ["C", "2i", 0.1159, 0.6759, 0.8676], ["C", "2i", 0.1607, 0.7166, 0.6345], ["C", "2i", 0.3236, 0.7625, 0.8514], ["C", "2i", 0.3339, 0.1539, 0.6413], ["C", "2i", 0.3487, 0.7802, 0.7398], ["H", "2i", 0.1762, 0.815, 0.103], ["H", "2i", 0.1944, 0.4084, 0.4424], ["H", "2i", 0.1567, 0.4073, 0.9453], ["H", "2i", 0.2539, 0.1126, 0.5418], ["H", "2i", 0.3625, 0.3994, 0.8489], ["H", "2i", 0.4025, 0.2678, 0.6645], ["H", "2i", 0.4774, 0.0952, 0.6666], ["H", "2i", 0.5102, 0.8443, 0.7343], ["O", "2i", 0.0299, 0.6666, 0.4226], ["O", "2i", 0.1097, 0.6534, 0.9687], ["O", "2i", 0.2728, 0.1509, 0.0593], ["O", "2i", 0.3237, 0.4974, 0.1555], ["O", "2i", 0.3533, 0.8248, 0.5176], ["O", "2i", 0.4552, 0.5069, 0.3484], ["O", "2i", 0.4796, 0.877, 0.0612], ["N", "2i", 0.0128, 0.9901, 0.3303], ["N", "2i", 0.091, 0.8488, 0.1739], ["N", "2i", 0.1547, 0.9797, 0.2577], ["N", "2i", 0.147, 0.1341, 0.7061], ["N", "2i", 0.1829, 0.7373, 0.5177], ["N", "2i", 0.2137, 0.3549, 0.8698], ["N", "2i", 0.2957, 0.4671, 0.2506], ["N", "2i", 0.4771, 0.167, 0.0423]], "relaxed_in": "r²SCAN+rVV10", "starting_structure": "a measured one from the Crystallography Open Database"}, "ground_state": {"method": "r²SCAN+rVV10", "program": "our DFT code", "energy_above_hull_meV_per_atom": 524, "magnetic_order": "none"}, "notes_on_the_results": {"notes": ["The remaining notes are on the crystal's structure and ground state.", "Its volume ends 7% smaller than in the measured structure from which it began. The calculation leaves out thermal and zero-point expansion."]}, "run_times": {"this_property": ["Our DFT code, r²SCAN+rVV10 single point with density of states (62 atoms, 45 k-points, 360-point k-mesh for the density of states): 3.5 min on 16 vCPUs (Intel Xeon)."]}}